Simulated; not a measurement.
{"formula": "RbNa2TmF6", "space_group": "R3", "property": "point defect", "of": {"defect": "Mg on Na's site", "site": ["Na", "3a", 0, 0, 0.2176]}, "method": {"name": "HSE06 supercell at one k-point, with the atoms held where r²SCAN left them after a search in PBEsol, and corrected for its size", "program": "VASP 6.6.1, with our DFT code for the band gap and the permittivities, and pydefect 0.10.1 for the correction"}, "notes": ["This Mg has its usual valence at a charge of +1, so at −1 the last electrons may be trapped on the host's atoms beside it, or lie in its own 3s shell. Only the nearest neighbours are listed, so longer bonds may be left out.", "The remaining notes are on the crystal's structure and ground state.", "Tm is calculated as trivalent, with its 4f electrons held in the core, so their moment and levels are left out. Its PAW file is pslibrary's, regenerated with an added f projector that was set by agreement with VASP.", "Tm's empty 4f level may really lie below the conduction band, and narrow the gap.", "The gap in r²SCAN is usually too narrow, unless a real 4f level lies inside it."], "caution": "Some of these results are doubtful; see the notes after them.", "values": {"host_band_gap_eV": 8.53, "stable_charges": null, "transition_levels": [{"charges": "+1/-1", "above_valence_band_eV": null, "below_conduction_band_eV": null}]}, "structure": {"cell": {"a": 5.939, "c": 15.835}, "sites": [["Rb", "3a", 0, 0, 0], ["Na", "3a", 0, 0, 0.2176], ["Na", "3a", 0, 0, 0.7309], ["Tm", "3a", 0, 0, 0.5267], ["F", "9b", 0.0112, 0.3436, 0.1335], ["F", "9b", 0.1182, 0.7482, 0.2845]], "relaxed_in": "r²SCAN", "starting_structure": "a calculated one from the Alexandria database"}, "ground_state": {"method": "r²SCAN", "program": "our DFT code", "energy_above_hull_meV_per_atom": 58, "magnetic_order_without_4f_moments": "none"}, "notes_on_the_results": {"notes": ["Charges from +1 to −1 were calculated, in a supercell of 60 atoms whose images lie 10.5 Å apart. There, at one mean-value k-point, away from Γ, VASP relaxed 13 defect structures with PBEsol, and then, with r²SCAN, the best at each charge that the defect held. A relaxation stops, often at its first step in the second functional, once it is predicted to gain under 4 meV more in the first or 8 meV in the second, and that gain is counted. One that runs out of steps may have up to 50 meV left. The size correction (after Kumagai and Oba) uses a static permittivity of 4.9 to 5.9 by axis. Of two sites it is on the one that is lowest at a charge of +1, by 0.33 eV in PBEsol. Its other charges were started only there, and on another site its levels may differ.", "VASP then ran HSE06 on three of the defect's structures and on the perfect cell, with the atoms held. Those are the states that were stable in r²SCAN or might become so, and the hybrid hasn't tested any other charge. The valence-band top is the perfect cell's highest level, moved by r²SCAN's step from its k-point to the true top, and the gap of 8.5 eV is HSE06's by our DFT code. The 4f electrons of Tm are held in the core, so any band edge, level or trapping that they would bring is left out.", "As the Fermi level rises through the gap, the defect's charge seems to go from +1 to −1. (+1/−1) isn't settled: at a charge of 0, the study in r²SCAN, with self-interaction taken out, traps its electron, and the hybrid binds it less than that study does, and by under 0.6 eV if at all, on a structure from that study. Whatever that state's energy, the charges +1 and −1 cross 8.05 eV above the valence-band top and 0.48 eV below the conduction-band bottom, so the donor level is at least that deep. The charge of −1 may not be stable at all, since the state at a charge of 0 may lie lower.", "Counting from the valence-band top, the study from r²SCAN's energies, in the same gap, has (+1/0) at 7.44 eV. That study's energy at a charge of 0 isn't plain r²SCAN's, whose self-interaction tends to spread a carrier. The trapped electron's energy is taken from its orbital, as calculated in the same structure without that carrier.", "At a charge of +1, it has 6 F at 1.97 to 2.07 Å, where Na had 6 F at 2.21 to 2.41 Å. At a charge of −1, it has 3 F at 1.95 Å, where Na had 6 F at 2.21 to 2.41 Å (of which 3 F are now 3.86 to 3.95 Å away), and lies 1.3 Å off the site, and 3 F atoms have moved 0.9 to 1.0 Å off their sites.", "With self-interaction taken out, the study in r²SCAN traps an electron 1.09 eV from the conduction-band bottom, at a charge of 0. Methods can differ by half an eV or more on such a carrier, even on one structure.", "At a charge of −1 at least one starting structure didn't settle, or rearranged the whole cell, and is left out.", "These further numbers aren't settled. A state at a charge of 0 isn't counted, since a carrier is bound less than in r²SCAN with its self-interaction taken out. If it is counted, then by HSE06's own states, at +1, 0 and −1, the metastable (+1/0) lies 0.17 eV below the conduction-band bottom.", "No starting structure put a second electron into the first one's distortion, so a state with two may lie lower than any here, which would deepen its level or add one.", "HSE06 often makes so wide a gap too narrow, by a few tenths of an eV or, in the widest, by over 2 eV, so levels may lie further from one edge or both than is given, and one just inside the true gap may be missed."], "on_the_method": {"known_error": "Twenty donors' levels were 0.13 eV from measured ones on average, but the eight deeper than 0.1 eV were 0.3 off and the worst 1.2."}}, "run_times": {"this_property": ["Our DFT code, r²SCAN single point (10 atoms, 4×4×4 k-mesh): 9 s on 4 vCPUs (Intel Xeon).", "Our DFT code, HSE06 single point with band energies (10 atoms, 50 k-points, bands at 1 k-point): 34 s on 16 vCPUs (Intel Xeon).", "Our DFT code, r²SCAN single point with band energies (10 atoms, 5×5×5 k-mesh, bands at 4 k-points): 14 s on 4 vCPUs (Intel Xeon).", "Our DFT code, r²SCAN DFPT Γ-point phonons, permittivity and Born charges with their ground state (10 atoms, 4×4×4 k-mesh): 2.7 min on 16 vCPUs (Intel Xeon).", "pydefect, finite-size charge corrections, 17 runs: 2 to 3 s each on 4 vCPUs, summing to 37 s.", "Its runs, timed or not, include those on the perfect crystal, and the semilocal search for the defect's structures."]}}